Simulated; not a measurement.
{"formula": "C16H16O5S", "space_group": "P-1", "property": "spin–orbit splittings at the band edges", "method": {"name": "r²SCAN with spin–orbit coupling", "program": "dft", "known_error": "In our tests on 11 semiconductors with no atom heavier than tellurium, r²SCAN's split-off energies were typically 5% under the measured ones (in Carrier and Wei, arXiv:cond-mat/0403409), while its gaps are usually too narrow, and its spin splittings have had only one test against measurement (Sakano et al., arXiv:1205.3005)."}, "notes": ["The bands, and so the gap, were made self-consistent with spin–orbit coupling, with no atom moved.", "The crystal has an inversion, which with time reversal keeps every level twofold, so no band's spins are split.", "Coordinates of k are in the reciprocal axes of the conventional cell.", "The remaining notes are on the crystal's structure and ground state.", "In a crystal of molecules, the gap in r²SCAN+rVV10 was typically 35 to 45% narrower than by G₀W₀ in our tests."], "values": {"r²SCAN_gap_without_the_coupling_eV": 2.98, "r²SCAN_gap_with_the_coupling_eV": 2.98, "valence_top_at": "zone-boundary point k = (0.5, 0, 0.5)", "conduction_bottom_at": "near k = (0.29, 0.19, −0.44)", "valence_spin_splitting_meV": 0, "valence_spin_splitting_coefficient_α_eV_Å": 0, "conduction_spin_splitting_meV": 0, "conduction_spin_splitting_coefficient_α_eV_Å": 0}, "structure": {"cell": {"a": 8.413, "b": 9.443, "c": 9.797, "alpha": 75.25, "beta": 84.42, "gamma": 70.13}, "sites": [["C", "2i", 0.0126, 0.0578, 0.2875], ["C", "2i", 0.0385, 0.0155, 0.797], ["C", "2i", 0.0293, 0.5796, 0.1916], ["C", "2i", 0.046, 0.7752, 0.5426], ["C", "2i", 0.1036, 0.8525, 0.6301], ["C", "2i", 0.1597, 0.503, 0.0946], ["C", "2i", 0.2089, 1.0005, 0.7985], ["C", "2i", 0.2156, 0.3415, 0.1167], ["C", "2i", 0.2288, 0.5889, 0.9824], ["C", "2i", 0.2756, 0.8398, 0.6318], ["C", "2i", 0.3275, 0.9141, 0.7166], ["C", "2i", 0.3356, 0.2666, 0.0288], ["C", "2i", 0.3502, 0.5158, 0.8937], ["C", "2i", 0.364, 0.3372, 0.5735], ["C", "2i", 0.4017, 0.3555, 0.917], ["C", "2i", 0.4426, 0.2631, 0.4539], ["H", "2i", -0.0347, 0.701, 0.1424], ["H", "2i", 0.0538, 0.9164, 0.1398], ["H", "2i", 0.0648, 0.4791, 0.7786], ["H", "2i", 0.0878, 0.5752, 0.2883], ["H", "2i", 0.1451, 0.0449, 0.2928], ["H", "2i", 0.1412, 0.7183, 0.4706], ["H", "2i", 0.1639, 0.2746, 0.2051], ["H", "2i", 0.1883, 0.7142, 0.9641], ["H", "2i", 0.2519, 0.0557, 0.865], ["H", "2i", 0.2286, 0.3563, 0.5776], ["H", "2i", 0.3772, 0.1414, 0.0466], ["H", "2i", 0.4068, 0.5815, 0.8085], ["H", "2i", 0.3802, 0.3348, 0.3548], ["H", "2i", 0.3899, 0.4449, 0.5645], ["H", "2i", 0.4283, 0.1488, 0.474], ["H", "2i", 0.459, 0.9038, 0.721], ["O", "2i", 0.0983, 0.2287, 0.453], ["O", "2i", 0.3536, 0.888, 0.1215], ["O", "2i", 0.3711, 0.632, 0.2823], ["O", "2i", 0.3827, 0.7495, 0.5522], ["O", "2i", 0.4342, 0.2263, 0.7038], ["S", "2i", 0.4522, 0.7371, 0.1983]], "relaxed_in": "r²SCAN+rVV10", "starting_structure": "a measured one from the Crystallography Open Database"}, "ground_state": {"method": "r²SCAN+rVV10", "program": "dft", "energy_above_hull_meV_per_atom": 226, "magnetic_order": "none"}, "notes_on_the_results": {"notes": ["Without the coupling, neither edge is a threefold level that lies clear of the other bands, so no split-off energy is given."]}, "run_times": {"this_property": ["r²SCAN single point, 2 runs (76 atoms): 13 s (18 k-points) and 48 s (64 k-points) on 16 vCPUs (Intel Xeon).", "r²SCAN single point with band energies, 2 runs (76 atoms, 18 k-points): 34 s (bands at 52 k-points) and 53 s (bands at 68 k-points) on 16 vCPUs (Intel Xeon).", "r²SCAN+SOC single point with band energies (76 atoms, 18 k-points, with a search for the band edges over many further k-points): 1.8 min on 16 vCPUs (Intel Xeon).", "Together these used 67 vCPU-minutes."]}}